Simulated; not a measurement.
{"material": "amorphous B₅₅Al₂₄Ge₁₂Si₉ oxide", "nominal_atomic_percent": {"Al": 9.21, "B": 21.11, "Ge": 4.61, "O": 61.61, "Si": 3.45}, "how_its_cells_were_made": "The learned potential PET-MAD-S 1.6 cooled 6 melts of about 99 atoms (starting temperature 3300 to 3800 K) at 90 to 100 K/ps, with its pressure corrected to DFT's, to 45% of their starting temperature, and then to 300 K in a few ps. VASP, in r²SCAN+rVV10 without spin, then relaxed each glass's atoms and volume at 0 K. Springs kept the hot anions from pairing. So fast a quench leaves more disorder than a real glass has, and the composition may really crystallise or unmix.", "caution": "Some of these results are doubtful; see the notes after them.", "cell": "Number 3 of 6. One cell's values scatter about the glass's.", "atoms_in_the_cell": {"Al": 9, "B": 21, "Ge": 5, "O": 61, "Si": 3}, "structure": {"method": "A learned potential's quench, last relaxed in r²SCAN+rVV10 by our DFT code.", "cubic_cell_side_angstrom": 10.991, "positions_angstrom": {"Al": [[1.41, 3.3, 9.32], [4.0, 10.74, 0.64], [6.09, 5.66, 3.88], [7.32, 1.73, 7.8], [6.24, 10.12, 6.71], [3.04, 8.65, 5.25], [0.46, 4.56, 4.05], [10.6, 10.26, 7.21], [3.99, 3.03, 4.26]], "B": [[6.07, 1.56, 5.16], [9.97, 2.1, 8.0], [5.93, 4.78, 9.41], [9.58, 8.34, 5.13], [5.35, 1.68, 9.97], [7.23, 7.48, 5.66], [3.69, 4.63, 8.33], [2.26, 0.02, 6.92], [0.76, 5.92, 9.25], [2.99, 2.47, 7.06], [3.78, 7.06, 7.66], [3.28, 5.6, 4.04], [1.88, 10.56, 4.64], [8.12, 10.14, 2.63], [8.59, 1.58, 2.32], [10.13, 7.02, 3.14], [7.97, 3.95, 2.33], [9.42, 0.57, 0.14], [9.3, 8.39, 1.23], [4.61, 7.62, 3.67], [7.94, 4.6, 10.87]], "Ge": [[8.29, 5.45, 8.31], [5.58, 10.25, 3.53], [5.15, 9.02, 9.16], [9.89, 7.8, 9.44], [8.12, 10.02, 9.16]], "O": [[8.27, 2.75, 2.92], [8.85, 5.0, 9.92], [5.96, 0.08, 5.13], [9.9, 9.38, 5.93], [8.81, 7.11, 8.28], [4.6, 8.91, 4.23], [0.31, 5.77, 7.95], [9.77, 9.46, 8.66], [3.29, 7.9, 6.75], [5.52, 2.19, 4.14], [7.23, 4.83, 2.98], [10.66, 0.15, 10.76], [10.99, 3.17, 8.13], [8.56, 7.43, 5.36], [6.45, 6.39, 5.4], [6.05, 2.04, 8.99], [4.53, 7.42, 8.75], [3.56, 2.86, 5.95], [2.85, 2.35, 3.2], [6.58, 5.15, 8.25], [10.38, 5.76, 3.48], [3.46, 7.01, 4.19], [9.74, 7.27, 1.81], [8.27, 0.21, 10.42], [8.74, 2.45, 8.41], [10.3, 0.95, 7.43], [0.44, 7.14, 9.85], [1.81, 9.32, 4.18], [8.42, 4.18, 1.05], [6.68, 8.6, 6.2], [2.92, 10.6, 5.72], [1.33, 10.17, 7.4], [0.94, 1.03, 1.87], [4.93, 10.18, 7.86], [2.49, 1.27, 7.46], [0.44, 4.27, 5.76], [9.21, 1.48, 1.13], [6.93, 8.79, 9.26], [0.25, 2.99, 3.39], [2.85, 3.44, 8.16], [4.77, 9.47, 10.75], [5.49, 7.04, 2.92], [2.11, 5.09, 3.87], [10.26, 8.11, 3.97], [4.6, 4.48, 9.32], [7.03, 9.41, 3.05], [4.67, 1.31, 10.94], [9.11, 4.69, 6.99], [4.58, 10.85, 2.3], [3.43, 5.69, 7.56], [4.44, 4.81, 4.06], [9.06, 9.6, 1.83], [1.2, 0.7, 4.41], [7.55, 10.94, 7.71], [6.57, 4.58, 10.6], [8.14, 0.46, 3.0], [1.42, 4.94, 9.88], [1.4, 2.06, 10.43], [2.34, 10.7, 0.19], [9.06, 8.4, 10.85], [6.65, 2.05, 6.26]], "Si": [[10.71, 4.53, 7.1], [1.32, 1.84, 3.2], [1.13, 0.74, 0.31]]}}, "density": {"method": "The volume that VASP's r²SCAN+rVV10 gave after the learned potential's quench.", "known_error": "It was 4% from the measured density (root mean square) in 45 oxide glasses and dense films.", "g_per_cm3": 2.37}, "thermal_conductivity": {"method": "Calculated by the harmonic theory of Allen and Feldman, in r²SCAN+rVV10 without spin, by our plane-wave PAW DFT code. That relaxed the cell's atoms again at its volume, to 0.003 eV/Å, and found its force constants by perturbation theory, at 500 eV and Γ. They were interpolated to 4×4×4 wavevectors, with the long-ranged forces of the Born charges. A mode's diffusivity sums its couplings to the others by the heat flux, and we gave that sum's delta function a Gaussian's standard deviation of 1.8 meV, which is four spacings of the lower half of the modes. The modes have Bose–Einstein statistics, and the structure is frozen at every temperature. Anharmonicity, the long free paths of sound waves, any electrons' heat and a film's interfaces are left out.", "known_error": "It usually reads low, and it failed its check on films. For about 55 bulk oxide glasses at room temperature, it gave a median 0.8 of the measured value, and 0.65 to 1.1 for eight in ten. About a quarter of those were measured as diffusivities, which we multiplied by our own heat capacities. For 19 oxide and nitride films the median was 0.8 too, but that range was 0.5 to 1.6, and it predicted the changes between one laboratory's films no better than assuming none. In–Zn and In–Ga–Zn oxides read 0.45 to 0.75, and no oxide of Hf or Zr could be checked. Other temperatures are nearly unchecked, and the cold values can be much lower still, as Si₃N₄'s was at 100 K.", "cautions": ["Some of these results are doubtful; see the notes after them."], "at_300_k_w_per_m_k": 0.636, "along_x_y_and_z_at_300_k_w_per_m_k": [0.541, 0.763, 0.605], "by_temperature_w_per_m_k": {"100 K": 0.352, "150 K": 0.462, "200 K": 0.538, "250 K": 0.594, "300 K": 0.636, "400 K": 0.697, "500 K": 0.737, "600 K": 0.764}, "notes_on_the_results": {"cautions": ["In this cell, some interpolated modes away from Γ are imaginary, and are left out."]}}, "dielectric_response": {"method": "Perturbation theory in r²SCAN+rVV10 by our DFT code, on a shifted 2×2×2 mesh, with the ions' part from the harmonic modes at Γ. One soft mode can dominate that part in a cell.", "known_error": "These weren't themselves checked against measurements. In 356 oxide cells both constants were a median 2% above those of a method in VASP, whose static constant erred by about 25% against measured oxides. That one was 1.6 to 1.8 times too high for five of nine films with much La or Zr, and only 0.4 to 0.6 of the four highest measured constants, those of Nb₂O₅, SrTa₂O₆, LaLuO₃ and a bismuth borate.", "electronic_dielectric_constant": 2.3, "static_dielectric_constant": 4.92, "mean_born_charges_e": {"Al": 2.77, "B": 2.17, "Ge": 3.11, "O": -1.57, "Si": 3.16}}, "notes_on_the_results": {"caution": ["In this cell, as last relaxed in r²SCAN+rVV10 by our DFT code, boron has only two neighbours within 2 Å at 1 of 21 sites. The learned potential's fast quench often leaves such atoms, which a real glass needn't have. In r²SCAN+rVV10, cells with them typically have a harmonic mode at 1,800 to 2,100 cm⁻¹, which cells without them lack."]}, "run_times": ["r²SCAN+rVV10 relaxation, perturbation theory with a field and Allen–Feldman sums in our DFT code (99 atoms): 398 s on 16 vCPUs (AMD EPYC)."]}